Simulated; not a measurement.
{"film": "amorphous In–Zn oxide (In:Zn = 2:1)", "defect": "one H in an oxygen vacancy", "method": "Plane-wave PAW DFT in VASP 6.6.1, with the potentials In_d, Ga_d_GW, Zn, O and H, at 450 eV, in a periodic amorphous cell of about 72 metal atoms, made self-consistent at the one k-point (¼, ¼, ¼). Each run begins with a rough one in PBEsol, which in a charged cell gives a BRMIX warning, as it starts from neutral atoms. Every run is a single point at a structure that r²SCAN relaxed in our DFT code, in a cell that a learned potential had quenched. A defect's structure is a minimum from a search about one site. It needn't be the lowest there, nor its charge the stable one. The cell has one defect for about 100 O, and a uniform background cancels any charge. Its O are matched to the perfect film's by the least movement, which also names any vacant site, and a distance from the defect is from the nearest of that site and its H. r²SCAN and LAK are meta-GGAs, and HSE06 is a screened hybrid. A hyperfine coupling, as ESR or ENDOR sees it, is between the cell's one unpaired electron and a nucleus, with the atoms at rest, scalar relativity and no spin–orbit coupling. It has an isotropic (Fermi contact) part and a dipolar one, and its principal values include both. The core's polarisation is included for O, and left out for the metals. The nuclear g-factors are 5.586 for ¹H, −0.758 for ¹⁷O, 1.231 for ¹¹⁵In, 1.344 for ⁶⁹Ga and 0.350 for ⁶⁷Zn, from PySCF's table. An atom's spin is that within its own sphere, so the atoms' spins add up to less than one, and H's small sphere holds only about 37% of a neutral H atom's. The spread is the share of the atoms over which the spin lies, by the participation ratio of their spins' sizes. The pattern's standard deviation is that in field of all the ESR lines together, resolved splittings included, from the couplings of all the cell's In, Ga and H, taken as those isotopes, over all directions, at a g of 2 and in a much greater field. It isn't one line's width, and where one nucleus gives most of it, ESR may see separate lines. In, Ga and Zn count as bonded to O within 2.65, 2.35 and 2.5 Å, and to H within 2.45, 2.2 and 2.25, and H to O within 1.3.", "film's_making": "The film is modelled by 8 cubic, periodic and stoichiometric cells of 168 atoms, with no surface and no hydrogen of their own. A learned potential cooled each from a melt, at 30 K/ps from 1,900 to 700 K, at no pressure. Most compositions were cooled more slowly, but those like this one then tend to crystallise. r²SCAN relaxed the cells to zero pressure, though a cube keeps a shear stress of about 1 GPa, and aged them: it put a vacancy (neutral, and +2) or a proton at each O, or a hydride beside each metal atom, relaxed, undid that and relaxed again, and kept any form that was over 0.04 eV lower with no O–O or metal–metal bond. A wider search can still find lower ones. A sputtered or ALD film isn't made so, and its structure may differ.", "known_errors": "Such a form is almost never the stable one, and many sites have none. Of about 2,100, 99% lay over the mean of the two neighbouring charges in HSE06, and a neutral H atom by 1.7 to 3.2 eV. In eight small radicals in r²SCAN, each element's largest principal values were on average within 3% of those of PySCF with all electrons. In another, whose spin lies in a p orbital of O, r²SCAN's isotropic part there was 50% too large, and HSE06's 4%. At a Zn with spin in its d shell, the core's term that is left out can exceed the isotropic coupling. In six defects' cells in r²SCAN, four k-points moved the largest isotropic coupling by at most 3%, though in three the gap closed, so a larger cell, which wasn't tried, might not hold the electron so. LAK's and HSE06's values are at r²SCAN's structure, and would differ at their own. No second code has repeated a film.", "lab_check": "Against the largest principal values at ten nuclei, of interstitial Zn in ZnSe, H in CaF₂, muonium in MgO and the radicals ZnH, GaO and InO, HSE06's median miss was 5%, with eight within 30%, which passes our bars of 15% and three quarters. r²SCAN's was 5%, and LAK's 6%. But the only Ga and In among them, in GaO and InO, were 46 and 68% too small in HSE06, 30 and 44% in r²SCAN, and 10 and 12% in LAK. We found no measured coupling of a vacancy, or in a film.", "series": "Hyperfine couplings: single H atoms in oxygen vacancies in amorphous In–Zn oxide (In:Zn = 2:1)", "cell": {"name": "cell 7, site 121, from a later search", "atoms_with_no_defect": "In48 Zn24 O96", "side_Å": 13.01, "film's_density_g/cm³": 6.48}, "charge": "0", "hydrogen_is": "H on metal", "metals_about_the_vacant_site_in_the_perfect_film": "In2Zn", "atoms_within_4_Å_of_the_defect_or_described_below,_by_their_numbers_in_this_cell,_xyz_in_Å": "the vacant site: -1.00 1.30 -0.82; H 167: 0.00 0.00 0.00; Zn 56: -0.40 -1.46 -0.66; Zn 54: 1.57 -0.66 0.88; In 33: -2.85 2.19 -0.76; In 34: 1.02 2.02 -0.61; O 113: 2.49 0.46 -0.58; O 123: 0.68 2.19 -2.67; O 155: 0.54 -1.52 2.32; O 94: -2.19 2.97 1.17; O 152: 0.97 2.24 1.57; O 109: -2.21 -1.29 -1.55; O 127: 1.74 -2.51 -0.10; O 149: 0.45 -1.91 -2.46; O 142: -1.27 -3.04 0.37; O 114: 0.98 4.14 -0.51; In 25: -0.79 2.34 -4.15; O 85: -2.29 0.83 -4.06; O 138: -4.27 1.42 -2.16; O 151: -4.28 1.35 0.64; Zn 68: -0.51 -0.39 3.61; O 117: 2.95 -0.08 2.24; In 24: 3.03 -1.71 -1.52; O 143: -1.76 0.96 3.25; In 4: -0.80 2.82 2.73; In 19: -3.73 -0.59 -2.85; Zn 55: -3.36 0.48 2.17; O 166: -3.64 4.21 -0.72; O 81: -2.65 3.51 -3.65; In 38: -5.76 0.77 -0.78; In 9: 2.52 1.89 -3.86", "about_this_form": ["In r²SCAN this form's highest filled level lies over the conduction edge or within 0.3 eV of it, so in a larger cell the band may take its electrons."], "electrons": "one more than O²⁻, OH⁻, H⁻ and H₂ need", "spin's_spread": {"r²SCAN": 0.035, "LAK": 0.031, "HSE06": 0.026}, "atom_with_the_most_spin_in_its_sphere": {"r²SCAN": "In 33", "LAK": "In 33", "HSE06": "In 33"}, "nuclei,_which_are_any_H_and_the_atoms_with_the_most_spin_or_contact_density": [{"nucleus": "¹H of atom 167", "neighbours_(and_how_many_O_each_metal_has)": "Zn at 1.66 Å (4 O), Zn at 1.91 Å (4 O), In at 2.35 Å (4 O); nearest O at 2.60 and 2.82 Å", "spin_in_s,_p_and_d": {"r²SCAN": "0.009 0.000 0.000", "LAK": "0.009 0.000 0.000", "HSE06": "0.007 0.000 0.000"}, "isotropic_coupling_MHz": {"r²SCAN": 36.3, "LAK": 36.8, "HSE06": 27.4}, "principal_values_MHz": {"r²SCAN": [34.2, 34.9, 39.8], "LAK": [34.7, 35.4, 40.5], "HSE06": [25.0, 25.7, 31.6]}}, {"nucleus": "¹¹⁵In of atom 33", "neighbours": "O at 2.13, 2.17, 2.17 and 2.18 Å; nearest metal Zn at 3.10 Å", "from_the_defect_Å": 2.05, "in_the_perfect_film": "O at 2.05, 2.11, 2.14, 2.15 and 2.23 Å; nearest metal Zn at 3.13 Å", "moved_from_there_Å": 0.19, "spin_in_s,_p_and_d": {"r²SCAN": "0.154 0.088 0.001", "LAK": "0.169 0.095 -0.002", "HSE06": "0.182 0.088 0.004"}, "isotropic_coupling_MHz": {"r²SCAN": 4839, "LAK": 5118, "HSE06": 5174}, "principal_values_MHz": {"r²SCAN": [4752, 4756, 5008], "LAK": [5021, 5029, 5303], "HSE06": [5080, 5086, 5356]}}, {"nucleus": "¹⁷O of atom 94", "neighbours_(and_how_many_O_each_metal_has)": "In at 2.10 Å (6 O), In at 2.11 Å (6 O), Zn at 2.14 Å (5 O), In at 2.18 Å (4 O)", "from_the_defect_Å": 2.85, "in_the_perfect_film": "Zn at 2.04 Å (5 O), In at 2.10 Å (6 O), In at 2.11 Å (6 O), In at 2.23 Å (5 O)", "moved_from_there_Å": 0.17, "spin_in_s,_p_and_d": {"r²SCAN": "0.008 0.058 0.000", "LAK": "0.009 0.065 0.000", "HSE06": "0.009 0.059 0.000"}, "isotropic_coupling_MHz": {"r²SCAN": -76, "LAK": -80, "HSE06": -81}, "principal_values_MHz": {"r²SCAN": [-65, -65, -99], "LAK": [-68, -69, -103], "HSE06": [-69, -70, -105]}}, {"nucleus": "¹⁷O of atom 138", "neighbours_(and_how_many_O_each_metal_has)": "In at 2.13 Å (4 O), In at 2.14 Å (5 O), In at 2.19 Å (6 O), In at 2.23 Å (6 O)", "from_the_defect_Å": 3.53, "in_the_perfect_film": "In at 2.15 Å (5 O), In at 2.18 Å (5 O), In at 2.19 Å (6 O), In at 2.22 Å (5 O)", "moved_from_there_Å": 0.04, "spin_in_s,_p_and_d": {"r²SCAN": "0.006 0.053 0.000", "LAK": "0.006 0.057 0.000", "HSE06": "0.007 0.054 0.000"}, "isotropic_coupling_MHz": {"r²SCAN": -52.7, "LAK": -55.0, "HSE06": -55.9}, "principal_values_MHz": {"r²SCAN": [-42.3, -42.5, -73.4], "LAK": [-44.5, -44.9, -75.6], "HSE06": [-45.0, -45.3, -77.4]}}, {"nucleus": "¹¹⁵In of atom 34", "neighbours": "O at 2.09, 2.12, 2.14 and 2.19 Å; H at 2.35 Å; nearest metal Zn at 3.11 Å", "from_the_defect_Å": 2.16, "in_the_perfect_film": "O at 2.08, 2.08, 2.17, 2.18 and 2.29 Å; nearest metal In at 3.17 Å", "moved_from_there_Å": 0.25, "spin_in_s,_p_and_d": {"r²SCAN": "0.006 0.003 0.002", "LAK": "0.004 0.002 0.002", "HSE06": "0.006 0.004 0.002"}, "isotropic_coupling_MHz": {"r²SCAN": 171, "LAK": 123, "HSE06": 178}, "principal_values_MHz": {"r²SCAN": [165, 166, 181], "LAK": [118, 118, 134], "HSE06": [171, 172, 192]}}, {"nucleus": "¹¹⁵In of atom 38", "neighbours": "O at 2.11, 2.13, 2.14, 2.14 and 2.18 Å; nearest metal Zn at 3.14 Å", "from_the_defect_Å": 4.79, "in_the_perfect_film": "O at 2.12, 2.14, 2.14, 2.18 and 2.18 Å; nearest metal In at 3.21 Å", "moved_from_there_Å": 0.07, "spin_in_s,_p_and_d": {"r²SCAN": "0.003 0.000 0.001", "LAK": "0.003 0.000 0.000", "HSE06": "0.003 0.000 0.001"}, "isotropic_coupling_MHz": {"r²SCAN": 91.5, "LAK": 72.5, "HSE06": 84.6}, "principal_values_MHz": {"r²SCAN": [90.8, 91.2, 92.6], "LAK": [71.8, 72.2, 73.4], "HSE06": [83.7, 84.1, 85.8]}}, {"nucleus": "¹¹⁵In of atom 9", "neighbours": "O at 2.08, 2.12, 2.12, 2.14, 2.21 and 2.54 Å; nearest metal Zn at 3.20 Å", "from_the_defect_Å": 4.69, "in_the_perfect_film": "O at 2.08, 2.08, 2.09, 2.11 and 2.15 Å; nearest metal Zn at 3.16 Å", "moved_from_there_Å": 0.21, "spin_in_s,_p_and_d": {"r²SCAN": "0.002 0.001 0.001", "LAK": "0.002 0.001 0.001", "HSE06": "0.002 0.001 0.000"}, "isotropic_coupling_MHz": {"r²SCAN": 75.0, "LAK": 62.4, "HSE06": 63.2}, "principal_values_MHz": {"r²SCAN": [73.3, 73.7, 78.0], "LAK": [60.4, 60.8, 66.1], "HSE06": [61.5, 61.7, 66.2]}}], "ESR_pattern's_standard_deviation_mT": {"whole": {"r²SCAN": 497.5, "LAK": 525.7, "HSE06": 531.7}, "without_the_nucleus_that_adds_most": {"r²SCAN": 29.3, "LAK": 21.6, "HSE06": 27.1}}, "run_times": ["r²SCAN single point with spin, and hyperfine couplings, in VASP (168 atoms): 2,523 s on 16 vCPUs (AMD EPYC).", "LAK single point with spin, and hyperfine couplings, in VASP (168 atoms): 2,941 s on 16 vCPUs (AMD EPYC).", "HSE06 single point with spin, and hyperfine couplings, in VASP (168 atoms): 4,656 s on 32 vCPUs (AMD EPYC)."]}